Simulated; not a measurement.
{"formula": "C30H22", "space_group": "P-1", "property": "relaxed structure and formation energy", "method": {"name": "r²SCAN+rVV10", "program": "dft", "known_error": "On molecular and organic crystals with hydrogen in our tests, none with a Hubbard U, it put 14 formation energies 0.1 eV per atom below their measured enthalpies, and made volumes 5% too small, on average. Its competing phases and elements may have used any of our builds. Put on one zero, their energies agreed within 0.13 meV per atom in nine of ten, but about one magnetic run in fifty ended in another state."}, "notes": ["The hull is built from a list of measured and predicted phases of these elements, in the same method. Most of those were relaxed by a learned potential and then loosely by DFT, which in a few left the potential's cell as it was.", "The formation energy leaves out zero-point energy, which matters with so much hydrogen.", "The cohesive energy is relative to free atoms, and not to free molecules.", "An organic compound can lie far above the hull and still keep, since its bonds change only over high barriers.", "The groups are judged by their atoms' distances, and leave out bonds to metals.", "A label such as C1 counts that element's sites, in the structure's order.", "The formation energy is relative to graphite and H₂ molecules.", "Our list of phases has no other structure of this formula, so none was compared.", "In a crystal of molecules, the gap in r²SCAN+rVV10 was typically 35 to 45% narrower than by G₀W₀ in our tests."], "values": {"formation_energy_eV_per_atom": 0.02, "energy_above_hull_meV_per_atom": 156, "cohesive_energy_eV_per_atom": 5.42, "band_gap_eV": 3.18, "gap_is_direct": false, "least_direct_gap_eV": 3.26, "density_g_per_cm3": 1.32, "volume_Å3_per_atom": 9.27, "magnetic_order": "none", "covalent_groups_of_non_metals_per_formula_unit": {"C30H22": 1}, "dimensions_of_bonding": 0, "is_polar": false, "nearest_neighbours_Å": {"C–H": 1.08, "C–C": 1.39}, "neighbours": {"C1, C3, C6 and C13": "3 C at 1.39 to 1.48 Å", "C2, C4, C5, C7, C8, C9, C10, C11, C12, C14 and C15": "1 H at 1.08 to 1.09 Å and 2 C at 1.39 to 1.40 Å (C–C–C 119 to 124°)", "H1, H2, H3, H4, H5, H6, H7, H8, H9, H10 and H11": "1 C at 1.08 to 1.09 Å"}, "lowest_mixture_of_other_formulas": [{"formula": "CH4", "space_group": "I-43m", "share_of_atoms": 0.529, "formation_energy_eV_per_atom": -0.258, "structure_is_from": "the Materials Project"}, {"formula": "C", "share_of_atoms": 0.471}], "energy_above_that_mixture_meV_per_atom": 156}, "measured": ["Measured at 100 K: a = 5.853 Å, b = 7.423 Å, c = 11.834 Å, α = 83.80°, β = 89.61° and γ = 81.59° (Gagnon et al., Cryst. Growth & Design, 2010; COD 4500036). The relaxed volume is 4.7% smaller. In the measured cell, the relaxed fractional coordinates put every atom but H within 0.11 Å of its measured place, and every H within 0.27 Å. A measured place of H is often rough, above all where it was found with X-rays, which hardly see H and put it too near the atom that it is bonded to.", "Measured: volume 9.78 Å³/atom (93 K, diffraction).", "Measured: volume 9.72 Å³/atom (100 K, diffraction)."], "structure": {"cell": {"a": 5.728, "b": 7.263, "c": 11.744, "alpha": 83.53, "beta": 89.46, "gamma": 82.98}, "sites": [["C", "2i", 0.0044, 0.1117, 0.2563], ["C", "2i", 0.0212, 0.7486, 0.9756], ["C", "2i", 0.0087, 0.0463, 0.3805], ["C", "2i", 0.1632, 0.8656, 0.5526], ["C", "2i", 0.1708, 0.2752, 0.0904], ["C", "2i", 0.1778, 0.9067, 0.4338], ["C", "2i", 0.1882, 0.9114, 0.8106], ["C", "2i", 0.2001, 0.8431, 0.9261], ["C", "2i", 0.1847, 0.2051, 0.2055], ["C", "2i", 0.2464, 0.371, 0.6356], ["C", "2i", 0.2927, 0.4218, 0.7431], ["C", "2i", 0.3158, 0.7425, 0.2636], ["C", "2i", 0.3609, 0.7969, 0.3713], ["C", "2i", 0.4173, 0.2633, 0.5791], ["C", "2i", 0.487, 0.6349, 0.2073], ["H", "2i", 0.0285, 0.6948, 0.0655], ["H", "2i", 0.0753, 0.4143, 0.596], ["H", "2i", 0.144, 0.7832, 0.2249], ["H", "2i", 0.1597, 0.5064, 0.7871], ["H", "2i", 0.2858, 0.754, 0.5951], ["H", "2i", 0.3099, 0.3494, 0.0519], ["H", "2i", 0.3263, 0.9872, 0.772], ["H", "2i", 0.3472, 0.8669, 0.9777], ["H", "2i", 0.3335, 0.2261, 0.257], ["H", "2i", 0.376, 0.222, 0.4964], ["H", "2i", 0.4472, 0.5937, 0.1244]], "relaxed_in": "r²SCAN+rVV10", "before_relaxation": {"source": "a measured one from the Crystallography Open Database", "space_group": "P-1", "cell": {"a": 5.853, "b": 7.423, "c": 11.834, "alpha": 83.8, "beta": 89.61, "gamma": 81.59}, "sites": [["C", "2i", 0.0092, 0.1145, 0.258], ["C", "2i", 0.0088, 0.7489, 0.9713], ["C", "2i", 0.0115, 0.0491, 0.3817], ["C", "2i", 0.1592, 0.8628, 0.5513], ["C", "2i", 0.1754, 0.2729, 0.0958], ["C", "2i", 0.1755, 0.9071, 0.4344], ["C", "2i", 0.1768, 0.9059, 0.81], ["C", "2i", 0.1842, 0.8382, 0.9245], ["C", "2i", 0.1866, 0.2044, 0.2102], ["C", "2i", 0.2486, 0.3627, 0.6347], ["C", "2i", 0.2933, 0.4165, 0.7402], ["C", "2i", 0.3168, 0.7421, 0.2659], ["C", "2i", 0.3593, 0.7984, 0.3711], ["C", "2i", 0.4198, 0.2552, 0.5796], ["C", "2i", 0.4898, 0.6354, 0.2109], ["H", "2i", 0.0149, 0.7026, 0.0494], ["H", "2i", 0.1007, 0.3993, 0.6002], ["H", "2i", 0.1687, 0.7767, 0.2311], ["H", "2i", 0.176, 0.4884, 0.7784], ["H", "2i", 0.2697, 0.768, 0.5875], ["H", "2i", 0.2953, 0.335, 0.0636], ["H", "2i", 0.2986, 0.9661, 0.7783], ["H", "2i", 0.3106, 0.8534, 0.9708], ["H", "2i", 0.3146, 0.2186, 0.2557], ["H", "2i", 0.3872, 0.2177, 0.5079], ["H", "2i", 0.4583, 0.5979, 0.1391]]}}, "notes_on_the_results": {"notes": ["DFT reaches this structure both by itself and after a learned potential has taken the relaxation's first steps. No distortion of lower symmetry was looked for, except any that an order of spins or orbitals brings, so the crystal may be unstable against one.", "The strongest bonds, judged by their lengths, form separate C₃₀H₂₂ groups, and the shortest contact between those is H–H at 2.18 Å. Between atoms other than H it is C–C at 3.40 Å.", "No moments survive from a start with parallel spins.", "The band gap is indirect, from the zone-boundary point k = (0.5, 0, −0.5) to the zone-boundary point k = (0.5, 0, 0). At their nearest, the two edges' k-points lie 0.27 Å⁻¹ apart. The least direct gap lies at the zone-boundary point k = (0.5, 0, 0). Here k is in the reciprocal axes of the conventional cell."]}, "run_times": {"relaxation_and_ground_state": ["The learned potential PET-MAD, first guess at the structure, which DFT may not use (52 atoms): 35 s on 4 vCPUs (Intel Xeon).", "r²SCAN+rVV10 single point, 2 runs (52 atoms, spin-polarised): 17 s (24 k-points) and 19 s (18 k-points) on 16 vCPUs (Intel Xeon).", "r²SCAN+rVV10 relaxation, 5 runs (52 atoms): from 11 s (24 k-points, 2 steps) to 35 s (96 k-points, 2 steps) on 16 vCPUs (Intel Xeon), summing to 2.1 min.", "r²SCAN+rVV10 single point with band energies, 3 runs (52 atoms, 24 k-points): from 12 s (bands at 61 k-points) to 28 s (bands at 80 k-points) on 16 vCPUs (Intel Xeon), summing to 53 s.", "Together these used 60 vCPU-minutes."]}}